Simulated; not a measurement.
{"formula": "Ce2PuS6", "space_group": "Immm", "property": "Bader charges", "method": {"name": "r²SCAN, with Bader's analysis of the density", "program": "our DFT code", "known_error": "In our tests on over 100 crystals, our DFT code's and VASP's mean charges of an element differed by 0.01 e in the median, and by about 0.3 e at most, in perchlorates, where our DFT code's match a calculation with all the electrons."}, "notes": ["A Bader charge is not an oxidation state: in a salt it's usually smaller, and in an alloy it also counts how the atoms share the space.", "Our own script averages the atoms' charges, and gives any maximum of the density on a bond between two like atoms of a non-metal or metalloid to those atoms.", "The values leave out spin–orbit coupling.", "The remaining notes are on the crystal's structure and ground state.", "r²SCAN leaves the 4f electron of trivalent Ce at the Fermi level, which can make an insulator a metal. A partly filled 4f shell has several states in r²SCAN, and a calculation can end in one that is up to 0.1 eV per atom above the lowest.", "A partly filled 5f shell has several states in r²SCAN, and a calculation can end in one that is up to 0.1 eV per atom above the lowest, with another gap and another ranking of the magnetic orders.", "r²SCAN puts the filled 5f levels of plutonium too high and the empty ones too low, so the real gap may be much wider than r²SCAN's.", "With spin–orbit coupling a gap in r²SCAN is usually too narrow, so it needn't be nearer the real one than the gap without.", "r²SCAN can choose the wrong magnetic order, or give one to a crystal that really has none."], "caution": "The crystal's structure or ground state is in some doubt; see the notes after the results.", "values": {"mean_charges_e": {"Ce": 1.99, "Pu": 2.0, "S": -1.0}, "mean_basin_volumes_Å3": {"Ce": 18.2, "Pu": 18.4, "S": 25.7}}, "structure": {"cell": {"a": 4.631, "b": 6.582, "c": 13.717}, "sites": [["Ce", "4i", 0, 0, 0.3334], ["Pu", "2a", 0, 0, 0], ["S", "4h", 0, 0.2555, 0.5], ["S", "8l", 0, 0.2511, 0.1646]], "relaxed_in": "r²SCAN", "starting_structure": "a calculated one from the Alexandria database"}, "ground_state": {"method": "r²SCAN", "program": "our DFT code", "energy_above_hull_meV_per_atom": 41, "magnetic_order": "antiferromagnetic"}, "notes_on_the_results": {"notes": ["The remaining notes are on the crystal's structure and ground state.", "The ground state's moments on plutonium are the spins alone, without the orbital moments that spin–orbit coupling brings. The real moments on plutonium, and their order, may be quite different, or they may vanish.", "Its Ce comes out tetravalent, with no moment, which is doubtful in a compound without N, O, F or Cl: in our tests Ce was trivalent in all 30 such compounds that had a gap and a measured structure, though most of their formulas ask for that. So the real crystal, if it exists, may have moments on Ce, and then a narrower gap or none, whatever the method's usual error."]}, "run_times": {"this_property": ["Our DFT code, r²SCAN single point with Bader charges (18 atoms, 128 k-points, spin-polarised): 4.6 min on 16 vCPUs (Intel Xeon)."]}}